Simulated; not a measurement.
{"formula": "Ba2CuF7", "space_group": "C2/c", "property": "band gap", "method": {"name": "HSE06, without phonons or spin–orbit coupling, but for the values that name the coupling", "program": "dft", "known_error": "In our one test on a compound with trivalent Cu, Ag or Au, the mixed-valent AgO, HSE06's gap was a few tenths of an eV narrower than the measured one, though it often overstates other metals' gaps between d levels."}, "notes": ["If this gap lies between the filled and the empty d levels of Cu, HSE06 may overstate it, since in pyrite it sets such levels over 1 eV farther apart than GW does (Zhang and Jiang, 2021, Front. Chem. 9, 747972).", "Coordinates of k are in the reciprocal axes of the conventional cell."], "structure": {"cell": {"a": 12.308, "b": 8.178, "c": 8.421, "beta": 131.87}, "sites": [["Ba", "8f", 0.1698, 0.0886, 0.0845], ["Cu", "4e", 0, 0.3724, 0.25], ["F", "4e", 0, 0.1081, 0.25], ["F", "8f", 0.0814, 0.3783, 0.14], ["F", "8f", 0.1308, 0.1762, 0.7474], ["F", "8f", 0.1779, 0.3977, 0.4998]], "relaxed_in": "r²SCAN", "starting_structure": "a calculated one from the Alexandria database"}, "values": {"band_gap_eV": 2.93, "gap_type": "indirect, but nearly direct", "valence_top_at": "Γ", "conduction_bottom_at": "zone-boundary point k = (1, 0, 0)", "least_direct_gap_eV": 2.95, "least_direct_gap_at": "Γ", "band_gap_with_spin_orbit_eV": 2.93}, "ground_state": {"method": "r²SCAN", "program": "dft", "energy_above_hull_meV_per_atom": 121, "band_gap_eV": 1.05, "magnetic_order": "none"}, "notes_on_the_results": {"notes": ["Spin–orbit coupling doesn't change the gap in r²SCAN on this structure, and so is taken not to change HSE06's.", "In hindsight, the test on AgO probably shows no error of HSE06's."]}, "run_times": {"this_property": ["HSE06 single point with band energies (20 atoms, 60 k-points, bands at 5 k-points): 59 s on 16 vCPUs (AMD EPYC).", "r²SCAN+SOC single point with band energies (20 atoms, 3×3×3 k-mesh, with a search for the band edges over many further k-points): 16 s on 16 vCPUs (AMD EPYC).", "Together these used 20 vCPU-minutes.", "Of these, the runs added for a study of the band edges with spin–orbit coupling (methods run: r²SCAN+SOC) used 4.3 vCPU-minutes.", "A calculation may also rest on runs that weren't added for it."]}}